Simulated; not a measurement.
{"fragment": "Ni(CH2CHCH2)Cp", "formula": "NiC8H10", "abbreviations": {"Cp": "cyclopentadienyl, C5H5"}, "face": "NiAl(100)", "about": "Part of a network of reactions for the thermal atomic layer deposition of NiAl on itself. The slab was cut from the crystal at rev-vdW-DF2's lattice (a = 2.881 Å), and is 8.6 Å thick, with its lowest 57% of atoms held and Al outermost. In rev-vdW-DF2 its surface energy is 26% above that of the lowest face that was tried, (110), at chemical potentials midway between those of the film's equilibria with its two neighbouring solids. In rev-vdW-DF2's tests of this slab with Cl, CO and an adatom, a finer k-mesh than the energies' moved an energy of adsorption by up to 0.02 eV (1.4%), a wider cell (where the site was the same) by 0.007 eV (0.4%), and more held layers by 0.03 eV (1.9%), where the percentages are of those energies' mean size.", "method": "Plane-wave PAW DFT. rev-vdW-DF2 made the structures and vibrations, from starts that learned potentials proposed, and r²SCAN+rVV10, optB88-vdW and RPBE are single points on those structures. optB88-vdW is close kin to rev-vdW-DF2, so their agreement shows little, and RPBE has no dispersion, so it binds large fragments too weakly. A star marks what is adsorbed. Each fragment is alone in its cell on a clean face, where a film that grows is crowded and rough. Energies are electronic, with no zero-point energy unless they say so. The slab is Al48Ni36, with its lowest 48 atoms held, in a cell of 1.00 nm² by 25 Å, with a dipole correction. Its k-mesh is 2×2 shifted for structures and 3×3 shifted for energies, which are extrapolated from a Gaussian smearing of 0.2 eV. Each energy had a search for lower electronic states. rev-vdW-DF2's also tested for a magnet, and the other methods have spin only where it found one. Free molecules and solids were relaxed in rev-vdW-DF2 too, in cells and meshes of their own, and each method has one cutoff for them and the slab. Atoms count as bonded within 1.22 times the sum of their covalent radii plus 0.1 Å, and hollows of different stacking aren't told apart. Wavenumbers are with the slab held still, so by the reduced mass the stretch of a bond to one of its atoms is too low, by up to about half where that atom is much the lighter.", "search": "The learned potential PET-MAD relaxed 112 starts, which were made by bringing the free molecule down onto the face, so a form that lies behind a barrier isn't among them. It then tried 96 changes to the lowest. Another learned potential relaxed 144 more starts. DFT relaxed 5 of the proposed structures.", "known_errors": ["Against 9 binding energies of H, O and small molecules on Ru, Rh and Ir, derived from measurements, the mean absolute error was 0.33 eV (29% of the mean size) in rev-vdW-DF2, 0.49 (43%) in r²SCAN+rVV10, 0.33 (29%) in optB88-vdW and 0.29 (25%) in RPBE. In rev-vdW-DF2, all of them were too strong. RPBE's error is mostly that of NH₃ and two alkanes, which it binds too weakly or not at all. In rev-vdW-DF2, 7 differences between them of over 0.2 eV (0.61 on average) were 25% off, and 100% had the right sign. So rev-vdW-DF2 missed our pass mark (0.2 eV and 25%, with differences under 50% off and 85% right in sign). Trends between faces are barely tested. No measured case had a halogen, a precursor or a large ligand, or was on Mo or a compound.", "In all 26 whole reactions that were checked against tabulated enthalpies (of metal halides, carbonyls and RuO₄), all four methods put the way from the gaseous precursor to the film too far uphill, by a mean 1.6 to 1.9 eV a molecule (47% to 57% of the mean size). Their spread doesn't show this error, and how it's shared among the steps is unknown.", "A random 75 early fragments were searched again, about three times as hard and from another seed. In rev-vdW-DF2 that found a state over 0.1 eV lower (3% of a mean formation energy) in 6 of them, by at most 0.8 eV. The larger ones among them had had about 50 to 65 starts on PET-MAD, where later ones have 112."], "adsorption_energy_eV": {"reaction": "Ni(CH2CHCH2)Cp(g) → Ni(CH2CHCH2)(Cp)*", "rev-vdW-DF2": -3.69, "r²SCAN+rVV10": -3.88, "optB88-vdW": -3.78, "RPBE": -1.91, "range": "1.97 eV, 59% of their mean size (0.19 eV without RPBE)", "signs": "agree"}, "formation_energy_eV": {"reaction": "Ni(solid) + 8 CH4(g) → Ni(CH2CHCH2)(Cp)* + 11 H2(g)", "rev-vdW-DF2": 6.12, "r²SCAN+rVV10": 7.02, "optB88-vdW": 6.02, "RPBE": 8.72, "range": "2.70 eV, 39% of their mean size (1.00 eV without RPBE)", "signs": "agree"}, "desorption": {"about": "Whole, by detailed balance with an ideal gas, assuming that every collision sticks with no barrier, on 15 sites a nm². It may react sooner. The adsorbate's atoms vibrate harmonically on a rigid slab, with imaginary modes and those under 50 cm⁻¹ raised to that, which understates the entropy of what is loosely bound.", "°C": [200, 300, 400], "rev-vdW-DF2_zero_point_change_on_adsorbing_eV": -0.16, "free_energy_of_adsorption_at_10_Pa_eV": {"rev-vdW-DF2": [-2.36, -2.07, -1.77], "r²SCAN+rVV10": [-2.56, -2.26, -1.97], "optB88-vdW": [-2.46, -2.16, -1.87], "RPBE": [-0.59, -0.29, 0.0]}, "log10_rate_constant_per_s": {"rev-vdW-DF2": [-21.4, -14.4, -9.5], "r²SCAN+rVV10": [-23.5, -16.1, -11.0], "optB88-vdW": [-22.4, -15.2, -10.2], "RPBE": [-2.5, 1.2, 3.7], "range": [21.0, 17.3, 14.7], "range_without_RPBE": [2.1, 1.7, 1.5]}}, "in_rev-vdW-DF2": {"bonded": "Ni to 4 Al and 1 Ni; C to 1 Al (×6)", "bonds_to_the_slab_Å": {"Ni1–Al(s)": [2.32, 2.33, 2.45, 2.59], "Ni1–Ni(s)": [2.68], "C2–Al(s)": [2.04], "C5–Al(s)": [2.09], "C7–Al(s)": [2.26], "C14–Al(s)": [2.19], "C16–Al(s)": [2.08], "C18–Al(s)": [2.36]}, "own_bonds_Å": {"C2–C5": 1.56, "Ni1–C7": 2.14, "C5–C7": 1.53, "Ni1–C10": 2.08, "C10–C12": 1.41, "C12–C14": 1.44, "C14–C16": 1.53, "Ni1–C18": 2.17, "C10–C18": 1.47, "C16–C18": 1.55}, "bader_charge_e": -3.98, "bader_charges_e": {"Ni1": -0.77, "C2": -0.62, "C5": -0.53, "C7": -0.53, "C10": -0.13, "C12": -0.07, "C14": -0.47, "C16": -0.57, "C18": -0.36}, "work_function_eV": {"clean": 4.22, "with_it": 3.72}, "d_band_centre_of_the_bonded_atoms_when_clean_eV": -1.98, "largest_move_of_a_slab_atom_Å": 0.17, "wavenumbers_cm-1": "94 107 134 142 168 176 185 192 219 225 251 315 330 400 442 482 506 529 548 590 619 704 750 776 787 815 847 877 891 913 937 953 990 1005 1012 1014 1052 1064 1128 1133 1202 1247 1247 1326 1356 1367 1376 2818 2876 2878 2922 2942 2955 2968 3010 3070 3088", "poses_and_their_eV_above_it_on_the_structures_mesh": [["Ni to 4 Al and 1 Ni; C to 1 Al (×5)", -0.01], ["Ni to 4 Al and 1 Ni; C to 1 Al (×6)", 0.0], ["Ni to 2 Al; C to 1 Al (×5)", 0.27], ["Ni to 4 Al; C to 1 Al (×6)", 0.49]], "structure_Å": "Ni1 0.00 0.00 1.23; C2 2.42 -3.27 2.05; H3 1.98 -4.18 2.51; H4 3.26 -2.96 2.70; C5 1.32 -2.17 2.00; H6 0.54 -2.35 2.76; C7 1.81 -0.73 2.10; H8 1.64 -0.22 3.07; H9 2.92 -0.68 1.98; C10 -0.93 1.00 2.80; H11 -0.21 0.71 3.56; C12 -1.34 2.35 2.65; H13 -0.76 3.20 3.02; C14 -2.63 2.45 2.03; H15 -3.32 3.21 2.44; C16 -3.17 1.03 1.87; H17 -3.94 0.81 2.64; C18 -1.94 0.13 2.18; H19 -2.16 -0.83 2.66; Ni(s) 0.22 -0.24 -1.43; Al(s) 0.52 -2.26 0.07; Al(s) -0.18 1.85 -0.15; Al(s) 2.15 0.18 0.06; Al(s) -1.84 -0.59 -0.06; Al(s) 2.98 -3.75 0.15; Al(s) -2.59 3.34 0.02; Al(s) -4.16 0.95 0.05"}, "run_times": ["a search for a fragment's poses with the learned potential PET-MAD (103 atoms): 1,336 s on 16 vCPUs (AMD EPYC).", "relaxations with a learned potential, and not DFT (103 atoms): 24 s on one shared H100.", "rev-vdW-DF2 relaxation of a slab, 6 runs (84 to 103 atoms): 53 to 240 s each on 16 vCPUs (AMD EPYC, Intel Xeon).", "rev-vdW-DF2 single point on a slab, with a search for lower electronic states, 4 runs (84 to 103 atoms): 25 to 516 s each on 16 vCPUs (AMD EPYC, Intel Xeon).", "r²SCAN+rVV10 single point on a slab, with a search for lower electronic states, 2 runs (84 to 103 atoms): 154 to 214 s each on 16 vCPUs (Intel Xeon).", "optB88-vdW single point on a slab, with a search for lower electronic states, 2 runs (84 to 103 atoms): 37 to 126 s each on 16 vCPUs (AMD EPYC, Intel Xeon).", "RPBE single point on a slab, with a search for lower electronic states, 2 runs (84 to 103 atoms): 39 to 58 s each on 16 vCPUs (AMD EPYC, Intel Xeon).", "rev-vdW-DF2 force constants of an adsorbate by finite differences in the DFT code, 4 runs (103 atoms): 388 to 1,033 s each on 16 vCPUs (Intel Xeon)."]}